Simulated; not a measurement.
{"formula": "SrZrSb2", "space_group": "R3m", "property": "orbital make-up of the electronic states", "method": {"name": "r²SCAN+rVV10, with Löwdin's projections of the states", "program": "our DFT code", "known_error": "In our tests on 61 crystals, our DFT code and VASP agreed within 0.05 eV on a centre and 1 point on a share nine times in ten, but another choice of orbitals often changes a share by 10 to 60% of itself, and typically moves a centre by 0.1 eV, or by 0.3 for an early metal's d and 0.7 for a metal's p."}, "notes": ["Our DFT code projects the states on free atoms' orbitals, made orthogonal by Löwdin's method, and our own script averages over energy, so counts and shares are approximate.", "A shell's centre is the mean energy of the middle 80% of its filled states, over all its element's atoms, and its marks are the means around their 10% and 90% points. Its count includes its share of the bonds, so a formally empty shell has one too.", "Energies are from the Fermi level, and states are counted down to −17 eV. A shell may have gaps between its marks, so its centre is a mean and needn't be a level. Weight in a distant band can pull a mark far out, and the centre too.", "Densities of states are of both spins, and are converged to about 5%, except beside narrow peaks and in dips. Those at the Fermi level are averaged over about 0.1 eV, so beside a steep edge they take in its tail.", "The rest of the states lies in shells that aren't named, such as most elements' outer s, or in no orbital, as between the atoms. Most metals' empty p shells aren't projected on, so their neighbours' counts and shares take in part of that weight.", "The empty d shell of Sr is projected on for the shares, and not for the counts.", "The d shell of Sr is wide enough to take in part of the neighbours' states, so its weight at the Fermi level can be too high.", "These states are calculated without spin–orbit coupling, which would split Sb 5p."], "structure": {"cell": {"a": 4.256, "c": 23.2}, "sites": [["Sr", "3a", 0, 0, 0], ["Zr", "3a", 0, 0, 0.1704], ["Sb", "3a", 0, 0, 0.5729], ["Sb", "3a", 0, 0, 0.7646]], "relaxed_in": "r²SCAN+rVV10", "starting_structure": "a calculated one from the Alexandria database"}, "values": {"filled_shells": {"Zr 4d": {"electrons_per_atom": 2.9, "centre_eV": -2.41, "lower_mark_eV": null, "upper_mark_eV": -0.9}, "Sb 5s": {"electrons_per_atom": 1.7, "centre_eV": -9.17, "lower_mark_eV": -9.8, "upper_mark_eV": -7.7}, "Sb 5p": {"electrons_per_atom": 4.1, "centre_eV": -2.35, "lower_mark_eV": -3.8, "upper_mark_eV": -1.0}}, "states_at_the_fermi_level_per_eV_per_atom": 0.24, "mean_states_per_eV_per_atom_in_ranges_from_the_fermi_level": {"−1.5 to 0 eV": 0.44, "−0.3 to 0 eV": 0.2, "0 to 0.3 eV": 0.3, "0 to 1.5 eV": 0.59}, "shares_at_the_fermi_level_percent": {"Zr 4d": 46, "Sb 5p": 32, "Sr 4d": 17, "Sb 5s": 1, "the rest": 4}, "states_at_the_fermi_level_per_eV_per_atom_of_its_element": {"Sr 4d": 0.16, "Zr 4d": 0.45, "Sb 5s": 0.002, "Sb 5p": 0.15}}, "ground_state": {"method": "r²SCAN+rVV10", "program": "our DFT code", "energy_above_hull_meV_per_atom": 58, "magnetic_order": "none"}, "notes_on_the_results": {"notes": ["Part of Zr 4d lies far down, among the s bands, which pull its lower mark down to −6.4 eV, so that isn't given as a value.", "Within 1.5 eV of the Fermi level the density of states, per eV and atom and averaged over about 0.1 eV, is highest (1.12) at the upper end of that range. Within 1.5 eV of the Fermi level it is lowest (0.18) at −0.25 eV.", "The remaining notes are on the crystal's structure and ground state.", "The crystal lies 58 meV per atom above another structure of this formula, one from Alexandria in space group R-3m."]}, "run_times": {"this_property": ["Our DFT code, r²SCAN+rVV10 single point with density of states, 2 runs (4 atoms, 10×10×10 k-mesh, 18×18×18 k-mesh for the density of states): 40 to 54 s each on 16 vCPUs (Intel Xeon).", "Of these, the runs added for the analysis of the shells (methods run: r²SCAN+rVV10) used 14 vCPU-minutes.", "Of these, the runs added for the analysis of the Fermi level (methods run: r²SCAN+rVV10) used 11 vCPU-minutes.", "A calculation may also rest on runs that weren't added for it."]}}